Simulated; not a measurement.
{"formula": "FeTe2", "space_group": "Pa-3", "property": "orbital make-up of the electronic states", "method": {"name": "r²SCAN, with Löwdin's projections of the states", "program": "our DFT code", "known_error": "In our tests on 61 crystals, our DFT code and VASP agreed within 0.05 eV on a centre and 1 point on a share nine times in ten, but another choice of orbitals often changes a share by 10 to 60% of itself, and typically moves a centre by 0.1 eV, or by 0.3 for an early metal's d and 0.7 for a metal's p."}, "notes": ["Our DFT code projects the states on free atoms' orbitals, made orthogonal by Löwdin's method, and our own script averages over energy, so counts and shares are approximate.", "A shell's centre is the mean energy of the middle 80% of its filled states, over all its element's atoms, and its marks are the means around their 10% and 90% points. Its count includes its share of the bonds, so a formally empty shell has one too.", "Energies are from the Fermi level, and states are counted down to −12 eV, or −17 for Te 5s and Te 5p. A shell may have gaps between its marks, so its centre is a mean and needn't be a level. Weight in a distant band can pull a mark far out, and the centre too.", "Densities of states are of both spins, and are converged to about 5%, except beside narrow peaks and in dips. Those at the Fermi level are averaged over about 0.1 eV, so beside a steep edge they take in its tail.", "The rest of the states lies in shells that aren't named, such as most elements' outer s, or in no orbital, as between the atoms. Most metals' empty p shells aren't projected on, so their neighbours' counts and shares take in part of that weight.", "These states are calculated without spin–orbit coupling, which would split Te 5p.", "The remaining notes are on the crystal's structure and ground state.", "r²SCAN can give a metal moments that are too large, or that the real one lacks, and can choose the wrong order."], "caution": "The crystal's structure or ground state is in some doubt; see the notes after the results.", "structure": {"cell": {"a": 6.667}, "sites": [["Fe", "4a", 0, 0, 0], ["Te", "8c", 0.3775, 0.3775, 0.3775]], "relaxed_in": "r²SCAN", "starting_structure": "a calculated one from the Materials Project"}, "values": {"filled_shells": {"Fe 3d": {"electrons_per_atom": 6.6, "centre_eV": -3.11, "lower_mark_eV": -4.7, "upper_mark_eV": -0.7}, "Te 5s": {"electrons_per_atom": 1.9, "centre_eV": -11.81, "lower_mark_eV": -13.3, "upper_mark_eV": -8.2}, "Te 5p": {"electrons_per_atom": 4.4, "centre_eV": -3.53, "lower_mark_eV": -6.0, "upper_mark_eV": -1.1}}, "states_at_the_fermi_level_per_eV_per_atom": 0.46, "mean_states_per_eV_per_atom_in_ranges_from_the_fermi_level": {"−1.5 to 0 eV": 0.65, "−0.3 to 0 eV": 0.27, "0 to 0.3 eV": 0.68, "0 to 1.5 eV": 0.75}, "shares_at_the_fermi_level_percent": {"Fe 3d": 61, "Te 5p": 33, "Te 5s": 1, "the rest": 5}, "states_at_the_fermi_level_per_eV_per_atom_of_its_element": {"Fe 3d": 0.84, "Te 5s": 0.008, "Te 5p": 0.23}}, "ground_state": {"method": "r²SCAN", "program": "our DFT code", "energy_above_hull_meV_per_atom": 47, "magnetic_order": "antiferromagnetic"}, "notes_on_the_results": {"notes": ["Within 1.5 eV of the Fermi level the density of states, per eV and atom and averaged over about 0.1 eV, is highest (1.09) at +1.20 eV. Within 1.5 eV of the Fermi level it is lowest (0.23) at −0.20 eV.", "The remaining notes are on the crystal's structure and ground state.", "Another structure of this formula, one from the Materials Project in space group Pnnm, lies 23 meV per atom below the crystal.", "In its magnetic order, a distortion strains the crystal by up to 0.4% and shifts atoms by up to 0.03 Å, which is averaged out in the structure that is given."]}, "run_times": {"this_property": ["Our DFT code, r²SCAN single point with density of states (12 atoms, 6×6×6 k-mesh, 10×10×10 k-mesh for the density of states, spin-polarised): 2.5 min on 16 vCPUs (AMD EPYC)."]}}